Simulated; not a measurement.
{"formula": "RbPaF6", "space_group": "Cmme", "property": "dielectric response", "method": {"name": "r²SCAN perturbation theory for the field, and r²SCAN+rVV10 finite displacements for the vibrations, at 0 K", "program": "dft", "known_error": "In our tests against measurements, in r²SCAN, electronic permittivities under 5, in transition metals' compounds, were typically 10% off (4 crystals), but no tested crystal had Pa or a heavier actinide."}, "notes": ["The indices and the reflectance, at normal incidence, hold well below the gap and above the vibrations, and the polarisability is by Clausius and Mossotti's relation. A single permittivity is a mean over directions, and the single index and the reflectance follow from the mean electronic permittivity. The principal indices are listed lowest first, and the birefringence is their spread.", "Tensors have x along a and y in the plane of a and b, and a Born tensor is that of the atom at its site's listed position, with a row for each direction of the field. An element's sites are numbered in the structure's order.", "The listed frequencies are harmonic, at Γ and transverse, with each degenerate set given once, and a negative one is imaginary. Stability away from Γ wasn't calculated.", "The values leave out spin–orbit coupling.", "The remaining notes are on the crystal's structure and ground state.", "Few compounds of Pa have been made, so a missing competing phase is likelier than usual.", "Where empty 5f levels set the gap, that in r²SCAN+rVV10 can be far narrower than a hybrid functional's, and we haven't tested it against measurement.", "With spin–orbit coupling a gap in r²SCAN+rVV10 is usually too narrow, so it needn't be nearer the real one than the gap without."], "values": {"static_permittivity": null, "electronic_permittivity": 2.17, "ionic_permittivity": null, "refractive_index": 1.47, "principal_refractive_indices": [1.392, 1.488, 1.531], "birefringence": 0.139, "reflectance_below_the_gap": 0.036, "electronic_polarisability_Å3_per_formula_unit": 9.85, "static_permittivity_tensor": null, "electronic_permittivity_tensor": [[2.34, 0, 0], [0, 1.94, 0], [0, 0, 2.22]], "born_charges_e": [{"site": "Rb", "mean": 1.23, "tensor": [[1.27, 0, 0], [0, 0.87, 0], [0, 0, 1.55]]}, {"site": "Pa", "mean": 5.21, "tensor": [[6.32, 0, -0.15], [0, 4.12, 0], [0.07, 0, 5.19]]}, {"site": "F1", "mean": -1.22, "tensor": [[-2.4, 0, 0], [0, -0.75, 0.06], [0, 0.05, -0.5]]}, {"site": "F2", "mean": -1.0, "tensor": [[-0.7, -0.07, -0.12], [-0.06, -0.87, -0.51], [-0.11, -0.47, -1.44]]}], "infrared_active_frequencies_cm-1": [-82, 15, 81, 96, 107, 128, 159, 165, 238, 246, 252, 268, 281, 296, 328, 432, 452, 474, 506], "permittivity_that_each_adds": null, "other_optical_frequencies_cm-1": [13, 49, 57, 59, 81, 101, 101, 127, 134, 167, 170, 192, 198, 242, 290, 296, 298, 304, 333, 380, 412, 429, 442, 475, 559, 566], "highest_polar_longitudinal_frequency_cm-1": 580}, "structure": {"cell": {"a": 7.912, "b": 10.804, "c": 6.902}, "sites": [["Rb", "4g", 0, 0.25, 0.4826], ["Pa", "4e", 0.25, 0.25, 0], ["F", "8m", 0, 0.1406, 0.0379], ["F", "16o", 0.2239, 0.1341, 0.7552]], "relaxed_in": "r²SCAN+rVV10", "starting_structure": "a calculated one from the Materials Project"}, "ground_state": {"method": "r²SCAN+rVV10", "program": "dft", "energy_above_hull_meV_per_atom": 123, "magnetic_order": "none"}, "notes_on_the_results": {"notes": ["Light that passes straight through the layers has indices of 1.488 and 1.531, which differ by 0.043.", "The static permittivity is too unsure to count as a result. A vibration at Γ is imaginary, at 82i cm⁻¹, so in r²SCAN+rVV10 the crystal would distort, unless zero-point motion or heat holds it. The ions' response holds only at a minimum. Moving the atoms along the vibration at 82i cm⁻¹ would lower the space group to Aem2. From the electrons and the real vibrations alone, the static permittivity would be 10.0 along a, 6.23 along b and 5.02 along c, with a mean of 7.09.", "The lowest optical vibration's kinetic energy is 100% F, and the highest one's 100% F.", "By site, the lowest vibration's kinetic energy is 53% F1 and 47% F2.", "The structure's symmetry forbids piezoelectricity.", "The remaining notes are on the crystal's structure and ground state.", "The crystal lies 123 meV per atom above another structure of this formula, one from our own calculations in space group Cmme too but with its atoms arranged differently."]}, "run_times": {"this_property": ["r²SCAN+rVV10 finite-difference Γ-point phonons with their ground state (16 atoms, 36 k-points): 24 min on 16 vCPUs (Intel Xeon).", "r²SCAN DFPT permittivity and Born charges with their ground state (16 atoms, 36 k-points): 83 s on 16 vCPUs (AMD EPYC).", "Together these used 6.6 vCPU-hours."]}}